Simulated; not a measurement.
{"formula": "Mg8Zn2In", "space_group": "Immm", "property": "electric field gradients and quadrupole couplings", "method": {"name": "r²SCAN", "program": "dft", "known_error": "In our tests on 74 crystals, 83 quadrupole couplings of various elements lay typically 10% from the measured ones, and within 25% four times in five, though small ones can be far off."}, "notes": ["Spin–orbit coupling is left out, which can move the gradients at and beside In. In our tests it moved some heavy elements' by next to nothing, and Bi's in Bi₂Se₃ by over half."], "caution": "Some of these results are doubtful; see the notes after them.", "structure": {"cell": {"a": 4.549, "b": 7.319, "c": 13.775}, "sites": [["Mg", "4g", 0, 0.2994, 0], ["Mg", "4i", 0, 0, 0.1569], ["Mg", "8l", 0, 0.2202, 0.3371], ["Zn", "4j", 0.5, 0, 0.3156], ["In", "2b", 0, 0.5, 0.5]], "relaxed_in": "r²SCAN", "starting_structure": "a calculated one from the Alexandria database"}, "values": {"sites": null}, "ground_state": {"method": "r²SCAN", "program": "dft", "energy_above_hull_meV_per_atom": 32, "magnetic_order": "none"}, "notes_on_the_results": {"notes": ["The gradients are for atoms at rest. Vzz is the tensor's principal value of largest size, in 10²¹ V/m², and η its asymmetry. C_Q is the size of eQVzz/h, for ¹¹⁵In, which has spin 9/2 and Q = +772 mb (Stone, IAEA, INDC(NDS)-0833, 2021). A site's number counts its element's sites in the structure's order. None is given as a value, since a gradient at In didn't settle.", "The gradient at In didn't settle, since its Vzz of about −1.37 changes by 0.49 on a coarser mesh of k-points.", "Vzz at other sites: Mg1 −0.91 (with η = 1.00, so of unsure sign), Mg2 +0.41, Mg3 +0.69, Zn −0.96.", "At another element's site that isn't called unsure, a coarser mesh of k-points may change the gradient by up to a quarter, or by 0.04 × 10²¹ V/m² where it is small."]}, "run_times": {"this_property": ["r²SCAN single point with electric field gradients, 2 runs (11 atoms): 8 s (432 k-points) and 14 s (960 k-points) on 16 vCPUs (AMD EPYC)."]}}